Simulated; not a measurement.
{"formula": "C16H12N6S4Zn", "space_group": "P-1", "property": "electric field gradients and quadrupole couplings", "method": {"name": "r²SCAN+rVV10", "program": "dft", "known_error": "In our tests on 74 crystals, 83 quadrupole couplings of various elements lay typically 10% from the measured ones, and within 25% four times in five, though small ones can be far off."}, "notes": ["The gradients are for atoms at rest. Vzz is the tensor's principal value of largest size. A coupling is the size of eQVzz/h, for the isotope's tabulated quadrupole moment Q (Stone, IAEA, INDC(NDS)-0833, 2021). A site's number counts its element's sites in the structure's order.", "Our tests had no ²H, and no ¹⁴N in a molecule. Where water or a CH₃, NH₃ or NH₄ group turns, a measured coupling is an average, and can be far smaller.", "The remaining notes are on the crystal's structure and ground state.", "In a crystal of molecules, the gap in r²SCAN+rVV10 was typically 35 to 45% narrower than by G₀W₀ in our tests."], "caution": "Some of these results are doubtful; see the notes after them.", "structure": {"cell": {"a": 8.296, "b": 9.254, "c": 13.162, "alpha": 99.26, "beta": 107.78, "gamma": 94.11}, "sites": [["Zn", "2i", 0.1774, 0.2168, 0.2568], ["C", "2i", -0.001, 0.1424, 0.8176], ["C", "2i", 0.0445, 0.6889, 0.6098], ["C", "2i", 0.0771, 0.2871, 0.8391], ["C", "2i", 0.0786, 0.0447, 0.8806], ["C", "2i", 0.0932, 0.697, 0.5175], ["C", "2i", 0.1246, 0.8354, 0.9435], ["C", "2i", 0.1365, 0.6146, 0.6877], ["C", "2i", 0.1543, 0.1786, 0.4724], ["C", "2i", 0.2317, 0.6326, 0.5013], ["C", "2i", 0.2317, 0.3353, 0.9223], ["C", "2i", 0.2344, 0.0948, 0.9645], ["C", "2i", 0.275, 0.5499, 0.672], ["C", "2i", 0.2957, 0.5202, 0.2148], ["C", "2i", 0.312, 0.2392, 0.9867], ["C", "2i", 0.3223, 0.5584, 0.5799], ["C", "2i", 0.5042, 0.0709, 0.2838], ["N", "2i", 0.0194, 0.8965, 0.8698], ["N", "2i", 0.0947, 0.2386, 0.3857], ["N", "2i", 0.1017, 0.6948, 0.9542], ["N", "2i", 0.2274, 0.4082, 0.223], ["N", "2i", 0.2899, 0.106, 0.4913], ["N", "2i", 0.3785, 0.1172, 0.292], ["H", "2i", -0.0161, 0.6378, 0.915], ["H", "2i", 0.0161, 0.3636, 0.7899], ["H", "2i", 0.1225, 0.8936, 0.2461], ["H", "2i", 0.1008, 0.6076, 0.7595], ["H", "2i", 0.1724, 0.6679, 0.0249], ["H", "2i", 0.2676, 0.6395, 0.4294], ["H", "2i", 0.2909, 0.4483, 0.9369], ["H", "2i", 0.3286, 0.0667, 0.5614], ["H", "2i", 0.3461, 0.4898, 0.7315], ["H", "2i", 0.3558, 0.0982, 0.4377], ["H", "2i", 0.4319, 0.2756, 0.0519], ["H", "2i", 0.431, 0.5065, 0.5698], ["S", "2i", 0.0413, 0.2018, 0.5645], ["S", "2i", 0.3068, 0.9506, 0.0284], ["S", "2i", 0.3289, 0.9969, 0.7283], ["S", "2i", 0.3884, 0.6736, 0.2048]], "relaxed_in": "r²SCAN+rVV10", "starting_structure": "a measured one from the Crystallography Open Database"}, "values": {"sites": {"Zn": {"Vzz_1e21_V_per_m2": 1.11, "asymmetry": 0.16, "isotope": "67Zn", "quadrupole_coupling_size_MHz": 3.29, "highest_NQR_line_MHz": 0.982}, "C1": {"Vzz_1e21_V_per_m2": 2.26, "asymmetry": 0.27}, "C2": {"Vzz_1e21_V_per_m2": -2.44, "asymmetry": 0.14}, "C3": {"Vzz_1e21_V_per_m2": 2.75, "asymmetry": 0.1}, "C4": {"Vzz_1e21_V_per_m2": -2.44, "asymmetry": 0.12}, "C5": {"Vzz_1e21_V_per_m2": -2.33, "asymmetry": 0.48}, "C6": {"Vzz_1e21_V_per_m2": 1.8, "asymmetry": 0.63}, "C7": {"Vzz_1e21_V_per_m2": 2.11, "asymmetry": 0.36}, "C8": {"Vzz_1e21_V_per_m2": 1.67, "asymmetry": 0.71}, "C9": {"Vzz_1e21_V_per_m2": 2.3, "asymmetry": 0.3}, "C10": {"Vzz_1e21_V_per_m2": 2.52, "asymmetry": 0.12}, "C11": {"Vzz_1e21_V_per_m2": -2.36, "asymmetry": 0.41}, "C12": {"Vzz_1e21_V_per_m2": 2.96, "asymmetry": 0.04}, "C13": {"Vzz_1e21_V_per_m2": -3.62, "asymmetry": 0.09}, "C14": {"Vzz_1e21_V_per_m2": 2.41, "asymmetry": 0.28}, "C15": {"Vzz_1e21_V_per_m2": 2.4, "asymmetry": 0.18}, "C16": {"Vzz_1e21_V_per_m2": -3.64, "asymmetry": 0.16}, "N1": {"Vzz_1e21_V_per_m2": 4.98, "asymmetry": 0.19, "Vzz_axis": "at 32° to its shortest bond (to C)", "isotope": "14N", "quadrupole_coupling_size_MHz": 2.46, "highest_NQR_line_MHz": 1.96}, "N2": {"Vzz_1e21_V_per_m2": 5.03, "asymmetry": 0.14, "Vzz_axis": "at 31° to its shortest bond (to C)", "isotope": "14N", "quadrupole_coupling_size_MHz": 2.48, "highest_NQR_line_MHz": 1.95}, "N3": {"Vzz_1e21_V_per_m2": -8.01, "asymmetry": 0.34, "Vzz_axis": "at 81° to the line to its nearest atom, an H", "isotope": "14N", "quadrupole_coupling_size_MHz": 3.96, "highest_NQR_line_MHz": 3.31}, "N4": {"Vzz_1e21_V_per_m2": -1.33, "asymmetry": 0.45, "Vzz_axis": "towards a neighbouring C", "isotope": "14N", "quadrupole_coupling_size_MHz": 0.657, "highest_NQR_line_MHz": 0.568}, "N5": {"Vzz_1e21_V_per_m2": -8.14, "asymmetry": 0.33, "Vzz_axis": "at 89° to the line to its nearest atom, an H", "isotope": "14N", "quadrupole_coupling_size_MHz": 4.03, "highest_NQR_line_MHz": 3.35}, "N6": {"Vzz_1e21_V_per_m2": 1.18, "asymmetry": 0.98, "isotope": "14N", "quadrupole_coupling_size_MHz": 0.584, "highest_NQR_line_MHz": 0.582}, "H1": {"Vzz_1e21_V_per_m2": 3.4, "asymmetry": 0.18, "isotope": "2H", "quadrupole_coupling_size_MHz": 0.235, "highest_NQR_line_MHz": 0.187}, "H2": {"Vzz_1e21_V_per_m2": 2.89, "asymmetry": 0.07, "isotope": "2H", "quadrupole_coupling_size_MHz": 0.199, "highest_NQR_line_MHz": 0.153}, "H3": {"Vzz_1e21_V_per_m2": 2.86, "asymmetry": 0.08, "isotope": "2H", "quadrupole_coupling_size_MHz": 0.198, "highest_NQR_line_MHz": 0.152}, "H4": {"Vzz_1e21_V_per_m2": 2.9, "asymmetry": 0.08, "isotope": "2H", "quadrupole_coupling_size_MHz": 0.2, "highest_NQR_line_MHz": 0.154}, "H5": {"Vzz_1e21_V_per_m2": 3.35, "asymmetry": 0.19, "isotope": "2H", "quadrupole_coupling_size_MHz": 0.232, "highest_NQR_line_MHz": 0.185}, "H6": {"Vzz_1e21_V_per_m2": 2.87, "asymmetry": 0.08, "isotope": "2H", "quadrupole_coupling_size_MHz": 0.198, "highest_NQR_line_MHz": 0.153}, "H7": {"Vzz_1e21_V_per_m2": 2.9, "asymmetry": 0.07, "isotope": "2H", "quadrupole_coupling_size_MHz": 0.201, "highest_NQR_line_MHz": 0.154}, "H8": {"Vzz_1e21_V_per_m2": 3.4, "asymmetry": 0.2, "isotope": "2H", "quadrupole_coupling_size_MHz": 0.235, "highest_NQR_line_MHz": 0.188}, "H9": {"Vzz_1e21_V_per_m2": 2.84, "asymmetry": 0.07, "isotope": "2H", "quadrupole_coupling_size_MHz": 0.196, "highest_NQR_line_MHz": 0.15}, "H10": {"Vzz_1e21_V_per_m2": 3.4, "asymmetry": 0.19, "isotope": "2H", "quadrupole_coupling_size_MHz": 0.235, "highest_NQR_line_MHz": 0.187}, "H11": {"Vzz_1e21_V_per_m2": 2.88, "asymmetry": 0.07, "isotope": "2H", "quadrupole_coupling_size_MHz": 0.199, "highest_NQR_line_MHz": 0.153}, "H12": {"Vzz_1e21_V_per_m2": 2.92, "asymmetry": 0.07, "isotope": "2H", "quadrupole_coupling_size_MHz": 0.202, "highest_NQR_line_MHz": 0.155}, "S1": {"Vzz_1e21_V_per_m2": 18.7, "asymmetry": 0.96, "isotope": "33S", "quadrupole_coupling_size_MHz": 31.3, "highest_NQR_line_MHz": 17.9}, "S2": {"Vzz_1e21_V_per_m2": 18.3, "asymmetry": 0.92, "isotope": "33S", "quadrupole_coupling_size_MHz": 30.8, "highest_NQR_line_MHz": 17.4}, "S3": {"Vzz_1e21_V_per_m2": 19.5, "asymmetry": 0.19, "isotope": "33S", "quadrupole_coupling_size_MHz": 32.8, "highest_NQR_line_MHz": 16.5}, "S4": {"Vzz_1e21_V_per_m2": 19.9, "asymmetry": 0.11, "isotope": "33S", "quadrupole_coupling_size_MHz": 33.3, "highest_NQR_line_MHz": 16.7}}}, "ground_state": {"method": "r²SCAN+rVV10", "program": "dft", "energy_above_hull_meV_per_atom": 187, "magnetic_order": "none"}, "notes_on_the_results": {"notes": ["By Löwdin's projections, N2's p orbital along the axis of Vzz holds 1.14 electrons, and the two across it 1.48 each on average; N3's p orbital along the axis of Vzz holds 1.66 electrons, and the two across it 1.28 each on average; N5's p orbital along the axis of Vzz holds 1.67 electrons, and the two across it 1.28 each on average. These counts move charge from anions to cations, so they compare only between sites with like neighbours, and to about 0.03 electron. In our tests such counts followed large changes of a gradient, but not always those of about 10%.", "Where the asymmetry is near 1, Vzz's sign and axis say little.", "The remaining notes are on the crystal's structure and ground state.", "Its volume ends 6% smaller than in the measured structure from which it began. The calculation leaves out thermal and zero-point expansion."]}, "run_times": {"this_property": ["r²SCAN+rVV10 single point with electric field gradients (78 atoms, 48 k-points): 40 s on 16 vCPUs (AMD EPYC).", "r²SCAN+rVV10 single point (78 atoms, 48 k-points): 2.3 min on 16 vCPUs (Intel Xeon).", "Together these used 48 vCPU-minutes."]}}